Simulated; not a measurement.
{"property": "capture of carriers at a defect's level", "host": "crystalline InGaZnO₄, with Ga and Zn ordered in rows", "formula": "InGaZnO4", "space_group": "P2/m", "defect": "Al on a site of Zn next to a vacancy of In", "symbol": "Al_Zn–v_In", "level": "(-1/-2)", "lies_on": "site 2 of In's 2 kinds (6 O at a mean 2.19 Å in the crystal)", "series": ["Capture at the levels of Al_Zn–v_In in crystalline InGaZnO₄, with Ga and Zn ordered in rows", "Capture at the (-1/-2) level of Al_Zn in crystalline InGaZnO₄, with Ga and Zn ordered in rows, alone and with a neighbouring defect", "Capture at the (-1/-2) level of v_In in crystalline InGaZnO₄, with Ga and Zn ordered in rows, alone and with a neighbouring defect"], "method": "Every value is calculated by DFT, and not measured, in our plane-wave PAW DFT code. Each is under its method's name: the screened hybrid HSE06; DD-r²SCAN, which is r²SCAN with a share of 1/ε∞ = 0.247 of unscreened exact exchange; the middle-range hybrid HISS; or plain r²SCAN, whose gap is too narrow. The cell has 168 sites, on r²SCAN's lattice, with one mean-value k-point and smooth cutoffs centred on 510 eV (HSE06 and HISS) and 540 eV (DD-r²SCAN and r²SCAN). Each charge's start came from a search of many sites, shapes and spins in r²SCAN and HSE06, on an earlier build. HSE06 relaxed those starts. To find two states that a downhill path joins, one charge's structure is then given the other charge and relaxed. Each method relaxed both states at those spins, and followed each along the line through the minima, with closed shells kept unpolarised. Lower electronic states were searched for at both minima's structures, and not at the other points. The points take a looser SCF tolerance than the default, which moved a test's energy by under 0.2 meV. Where the carrier leaves its orbital on the defect, the difference of the two curves is extended as a straight line. Levels have Kumagai and Oba's correction (Phys. Rev. B 89, 195205), and count from that method's own band edges. The ions beyond the cell are added, as a second vibration that a point charge displaces, to the relaxation energies, Huang–Rhys factors, light, barriers and cross-sections. Cross-sections follow Alkauskas, Yan and Van de Walle (Phys. Rev. B 90, 075202), on each method's anharmonic curves. All take HSE06's electron–phonon coupling with the bands within 26 meV of the edge, uncorrected for the cell's charge, and a point charge's Sommerfeld factor at HSE06's harmonic mean mass. That analysis is by our own code. There is no spin–orbit coupling, dispersion term, vibrational entropy or narrowing of the gap by vibrations.", "lab_check": {"result": "This kind missed most of the marks that were set before it was compared with measurements. Only its levels passed. The figures are HSE06's, mostly for Si, Ge and GaN, and no gate oxide or silicon nitride was checked.", "levels": "Passed in HSE06 and DD-r²SCAN, and missed in the other two. 55 of 57 were found, and missed by 0.13 eV on average (10% of the gap), and by up to 0.67. DD-r²SCAN's missed by 0.13, HISS's by 0.18 and r²SCAN's by 0.28. Differences within a host missed by 0.14 eV, which is 90% of their mean size, though those over 0.2 eV had the right sign in 93% of pairs. The only three in oxides (Ga₂O₃ and ZnO) were all about 0.4 eV too shallow (34 to 71% of their depth). HSE06's gaps of GaN and AlN are 8% too narrow, and the other hybrids' 5 to 16% too wide. Oxides' gaps may be further off.", "relaxation_energies": "Missed. 20 were too large by 0.17 eV on average (53% of the measured mean), as an offset and not a factor, and the other hybrids' were larger still. In GaN about 0.07 eV of that comes from how the measured ones are defined. Changes within a host were good to 28%, and those over 0.1 eV had the right sign in 96% of pairs. Ten phonon energies were 37% too low, largely as they leave out the ions beyond the cell.", "light": "Missed. All 16 energies were too low, by 0.45 eV on average (17%; DD-r²SCAN's missed by 12% and HISS's by 11%) and by up to 1.3 in ZnO, though changes over 0.2 eV within a host all had the right sign. Ten widths in GaN were within 11% on average, but their order was unreliable.", "cross_sections": "Missed badly. 30 of 44 got a value. The 16 that release under three times their relaxation energy were off by a median factor of 10, and by up to 10⁵. The other 14 were off by a median factor of about 6,000, and by up to 10¹⁰ or more, nearly all too low, as were all 7 at attractive centres.", "barriers": "Missed. The cross-sections' own had a value for only 11, which missed by 0.02 eV on average, or as much as their size. Of the 16 classical barriers on the curves, 8 were under 0.1 eV, and the rest were 0.12 to 2.3 eV. So a high barrier or a small cross-section here doesn't show that the real capture is slow."}, "known_error": "A random sample, of 69 levels of 25 defects, was repeated in HSE06 in a cell about twice as large, at one k-point. In gaps over 2 eV the levels moved by 0.3% of the gap on average, the relaxation energies by 1.5% of their mean and the barriers by 5% of theirs. In narrower gaps those were 1.3%, 7% and 27%, the last mostly in a few cases. Cross-sections typically moved under twofold, but at worst by over 10⁵ (in Ge). By the later, fuller set of those repeats, about one in nine distances between the minima, and one in seven Huang–Rhys factors, moved by 10% or more. Searching 26 crossings in all coordinates changed their barriers by about 20% of their mean, and lowered 5 by over 0.1 eV. In a small cell, VASP's HSE06 repeated 172 sums of the two relaxation energies to 0.3% of their mean in the wider gaps, and to 0.5% in the narrower. In one more it ended in another electronic state, and was 55% higher. A barrier that rests on an extended curve is rough. Searching 61 defects again, with three times the random moves, found a lower state at 7 of their 183 stable charges (4%).", "definitions": "Q is the mass-weighted distance along the straight line from the higher charge's minimum (x = 0) to the lower's (x = 1). A charge's relaxation energy is its energy at the other's structure above its own minimum. Its phonon energy is from the cell's curvature along Q about that minimum, and its Huang–Rhys factor counts the phonons in its relaxation. A barrier on the curves is the least classical energy at which the two states meet, with the carrier at its band's edge. Tunnelling or a crossing off the line can make a real activation energy far lower, and a repulsive centre's field adds to it. Marcus's is (released − λ)²/4λ, for the mean relaxation energy λ, where the two are within twofold. A capture is inverted if it releases more than the final charge's relaxation energy. Light's energies are vertical ones, between the level and that band's edge. They're given where they lie in the gap and both charges keep the carrier on the defect, and don't show that it glows. A width is at half height, for a Gaussian. It takes one vibration along the line for all those in the cell, and so is narrower than they would give wherever soft and stiff ones both take part. A cross-section is for direct capture by many phonons alone, into one final structure, and is the coefficient over √(3kT/m), with the density-of-states mass. It leaves out capture through excited or hydrogen-like states, other vibrations, Auger capture and light, so a real one can be far larger. The carrier is taken to be in its band, though many oxides trap holes by themselves. A host's atom between the sites, with an empty site beside it, has sometimes just swung aside by about 1 Å, with its bonds whole. A small v is a vacancy.", "band_gap_eV": {"HSE06": 3.02, "DD-r²SCAN": 4.08, "HISS": 4.04, "r²SCAN": 1.79}, "level_above_valence_band_eV": {"HSE06": 1.28, "DD-r²SCAN": 1.97, "HISS": 1.87, "r²SCAN": 0.46}, "distance_between_the_minima_u½Å": {"HSE06": 2.94, "DD-r²SCAN": 3.04, "HISS": 3.15, "r²SCAN": 1.55}, "longest_move_of_an_atom_Å": {"HSE06": 0.19, "DD-r²SCAN": 0.2, "HISS": 0.21, "r²SCAN": 0.09}, "part_of_each_relaxation_energy_from_ions_beyond_the_cell_eV": 0.26, "states": [{"charge": -1, "net_spin_μB": 1, "structure_in_HSE06": "One Al lies on a 5-fold site of Zn, with 4 O at 1.75 to 1.84 Å. A 6-fold site of In is empty, 3.54 Å from the Al.", "relaxation_is_a_rough_one_from_an_extended_curve_in": "HSE06 and r²SCAN", "relaxation_energy_eV": {"HSE06": 1.04, "DD-r²SCAN": 1.18, "HISS": 1.27, "r²SCAN": 0.44}, "phonon_energy_meV": {"HSE06": 27, "DD-r²SCAN": 28, "HISS": 28, "r²SCAN": 23}, "Huang_Rhys_factor": {"HSE06": 32.0, "DD-r²SCAN": 37.0, "HISS": 40.0, "r²SCAN": 11.0}}, {"charge": -2, "net_spin_μB": 0, "structure_in_HSE06": "One Al lies on a 5-fold site of Zn, with 4 O at 1.75 to 1.84 Å. A 6-fold site of In is empty, 3.54 Å from the Al.", "relaxation_energy_eV": {"HSE06": 1.22, "DD-r²SCAN": 1.3, "HISS": 1.38, "r²SCAN": 0.57}, "phonon_energy_meV": {"HSE06": 33, "DD-r²SCAN": 33, "HISS": 33, "r²SCAN": 33}, "Huang_Rhys_factor": {"HSE06": 33.0, "DD-r²SCAN": 35.0, "HISS": 38.0, "r²SCAN": 13.0}}], "electron_capture": {"reaction": "Al_Zn–v_In(-1) + e⁻ → Al_Zn–v_In(-2)", "centre": "repulsive", "energy_released_eV": {"HSE06": 1.74, "DD-r²SCAN": 2.11, "HISS": 2.17, "r²SCAN": 1.33}, "barrier_on_the_curves_eV": {"HSE06": 0.05}, "Marcus's_barrier_eV": {"HSE06": 0.08, "DD-r²SCAN": 0.15, "HISS": 0.13, "r²SCAN": 0.34}, "emitted_light_eV": {"HSE06": 0.51, "DD-r²SCAN": 0.81, "HISS": 0.79, "r²SCAN": 0.77}, "its_width_at_0_K_eV": {"DD-r²SCAN": 0.52, "HISS": 0.53, "r²SCAN": 0.42}, "absorbed_light_that_frees_the_carrier_eV": {"DD-r²SCAN": 3.29, "HISS": 3.45}, "direct_multiphonon_cross_section_at_300_K_cm²": {"HSE06": 4e-18, "DD-r²SCAN": 9.8e-19, "HISS": 1.2e-18, "r²SCAN": 4.7e-19}, "its_range_among_the_hybrids_in_decades": 0.6, "in_HSE06": {"coupling_eV_per_u½Å": 0.033, "coupling_taken_at": "Al_Zn–v_In(-1)", "Sommerfeld_factor_at_300_K": 0.041, "coefficient_at_300_K_cm³_per_s": 9.4e-11, "cross_section_cm²": {"150 K": 8.1e-19, "450 K": 8.5e-18}, "its_activation_energy_near_300_K_eV": 0.05}}, "hole_capture": {"reaction": "Al_Zn–v_In(-2) + h⁺ → Al_Zn–v_In(-1)", "centre": "attractive", "energy_released_eV": {"HSE06": 1.28, "DD-r²SCAN": 1.97, "HISS": 1.87, "r²SCAN": 0.46}, "barrier_rests_on_an_extended_curve_in": "HSE06, DD-r²SCAN, HISS and r²SCAN", "barrier_on_the_curves_eV": {"HSE06": 0.02, "HISS": 0.08, "r²SCAN": 0.0}, "Marcus's_barrier_eV": {"HSE06": 0.01, "DD-r²SCAN": 0.11, "HISS": 0.06, "r²SCAN": 0.0}, "emitted_light_eV": {"DD-r²SCAN": 0.79, "HISS": 0.6}, "its_width_at_0_K_eV": {"DD-r²SCAN": 0.48}, "absorbed_light_that_frees_the_carrier_eV": {"HSE06": 2.51, "DD-r²SCAN": 3.27, "HISS": 3.25, "r²SCAN": 1.03}, "doubts_on_the_cross_section": "A value over 2.1e-14 cm² passes what s-wave scattering allows at 300 K, so it only shows that the capture is very fast.", "direct_multiphonon_cross_section_at_300_K_cm²": {"HSE06": 1.5e-13, "DD-r²SCAN": 3.5e-15, "HISS": 2.6e-14, "r²SCAN": 8.7e-14}, "its_range_among_the_hybrids_in_decades": 1.6, "in_HSE06": {"coupling_eV_per_u½Å": 0.014, "coupling_taken_at": "Al_Zn–v_In(-1)", "Sommerfeld_factor_at_300_K": 35.0, "coefficient_at_300_K_cm³_per_s": 1.2e-06, "cross_section_cm²": {"150 K": 2.7e-13, "450 K": 9.8e-14}, "its_activation_energy_near_300_K_eV": -0.02}}, "agreement_between_methods": {"the_level_lies": {"in the gap's lower half": "HSE06, DD-r²SCAN, HISS and r²SCAN"}, "the_lower_barrier_on_the_curves_is": {"neither, within 0.05 eV or both too high": "HSE06, DD-r²SCAN and HISS", "the hole's": "r²SCAN"}, "the_electron's_capture_is": {"inverted": "HSE06, DD-r²SCAN, HISS and r²SCAN"}, "the_hole's_capture_is": {"inverted": "HSE06, DD-r²SCAN, HISS and r²SCAN"}, "range_of_λ_among_the_hybrids_as_percent_of_its_mean": 16}, "atoms_in_HSE06": {"orbital_that_takes_the_carrier": "By Löwdin's projections at x = 0.5 and one k-point, which can make like atoms differ, it has 80% on O6 (mostly p), and 2% on the half of the atoms that is furthest from the defect.", "bonds_and_near_distances_that_change_most_Å_from_-1_to_-2": ["Zn1–O13 2.215 → 2.419", "In2–O6 2.229 → 2.055", "In1–O6 2.225 → 2.052", "Zn1–O6 2.022 → 1.885", "O8–O7 3.606 → 3.695", "O10–O6 3.669 → 3.755", "O9–O6 3.663 → 3.740", "O11–Ga1 2.175 → 2.101", "Ga2–O12 2.165 → 2.092"], "shortest_distances_between_a_vacancy's_neighbours_Å": ["O–O 3.11 → 3.15 (2.86 in the perfect crystal)", "O–O 3.12 → 3.15 (2.86 in the perfect crystal)", "O–O 3.20 → 3.21 (2.86 in the perfect crystal)", "O–O 3.21 → 3.22 (2.86 in the perfect crystal)", "O–O 3.22 → 3.27 (2.95 in the perfect crystal)", "O–O 3.23 → 3.27 (2.95 in the perfect crystal)"], "columns": "atom | place at x = 0, in Å from the defect's middle | move to x = 1, in Å | moments at x = 0 and 1, in μB | Bader charges likewise", "nearest_atoms": ["Al1 | 0.85 0.49 1.48 | 0.00 -0.01 -0.01 | 0.00 0.00 | 2.57 2.57", "O1 | 1.02 0.59 -0.26 | 0.00 -0.01 0.00 | 0.00 0.00 | -1.47 -1.47", "O2 | 2.40 -0.37 1.88 | 0.01 0.00 0.00 | 0.00 0.00 | -1.48 -1.48", "O3 | 0.87 2.27 1.87 | 0.01 -0.01 -0.01 | 0.00 0.00 | -1.48 -1.48", "O4 | -0.73 -0.42 1.75 | 0.00 0.00 0.01 | 0.00 0.00 | -1.47 -1.48", "O5 | 0.89 0.52 3.81 | 0.01 0.00 0.00 | 0.00 0.00 | -1.38 -1.38", "O6 | -2.65 -1.53 -2.61 | -0.06 -0.04 0.04 | 0.88 0.00 | -0.73 -1.29", "O7 | -0.88 -2.59 -0.29 | 0.01 -0.05 0.03 | 0.01 0.00 | -1.31 -1.32", "O8 | -2.68 0.53 -0.27 | -0.03 0.03 0.03 | 0.01 0.00 | -1.31 -1.32", "O9 | -0.82 1.64 -2.66 | 0.01 0.01 -0.01 | 0.00 0.00 | -1.32 -1.32", "O10 | 1.01 -1.53 -2.68 | 0.02 -0.01 -0.01 | 0.00 0.00 | -1.32 -1.32", "In1 | -2.47 -3.38 -1.39 | -0.01 0.09 -0.09 | 0.01 0.00 | 1.98 1.97", "In2 | -4.17 -0.46 -1.37 | 0.08 -0.05 -0.09 | 0.01 0.00 | 1.98 1.98", "Zn1 | -2.47 -1.42 -4.62 | -0.03 -0.02 0.18 | 0.02 0.00 | 1.36 1.35", "O11 | -2.57 -3.38 -4.87 | 0.00 -0.02 -0.04 | 0.01 0.00 | -1.33 -1.34", "O12 | -4.21 -0.54 -4.88 | -0.02 0.01 -0.04 | 0.01 0.00 | -1.33 -1.34", "Ga1 | -2.56 -3.38 -7.05 | 0.00 0.00 0.03 | 0.00 0.00 | 1.98 1.99", "O13 | -2.58 -1.49 -6.83 | -0.01 -0.01 -0.02 | 0.00 0.00 | -1.34 -1.35", "Ga2 | -4.21 -0.52 -7.04 | 0.00 0.00 0.03 | 0.00 0.00 | 1.99 1.99"]}, "curves_in_HSE06": {"columns": "x | Q in u½Å | the cell's energy in eV above its own minimum, of Al_Zn–v_In(-1) | of Al_Zn–v_In(-2). Brackets mark a point that the curve leaves out, as one charge's electrons are changing their state there or before it, and a dash one that wasn't obtained.", "points": ["-1.89 | -5.56 | 2.609 | (6.307)", "-1.38 | -4.06 | 1.398 | 4.588", "-0.89 | -2.63 | 0.593 | 3.084", "-0.42 | -1.25 | 0.136 | 1.847", "0.00 | 0.00 | 0.000 | 0.962", "0.25 | 0.74 | 0.049 | 0.559", "0.50 | 1.47 | 0.195 | 0.257", "0.75 | 2.21 | 0.435 | 0.067", "1.00 | 2.94 | (0.723) | 0.000", "1.37 | 4.02 | (1.047) | 0.156", "1.71 | 5.03 | – | 0.620", "2.05 | 6.02 | – | 1.422", "2.38 | 7.00 | – | 2.626"]}, "host_crystal": {"primitive_cell_Å": ["6.6346 0.0248 0.0275", "-1.6479 2.8543 0.0000", "1.6985 0.9806 8.6074"], "supercell_matrix": [[-2, -3, 1], [0, 3, -1], [-1, -3, -1]], "nearest_image_Å": 13.2, "means_over_directions_in_r²SCAN": {"optical_permittivity": 4.05, "static_permittivity": 11.9, "mean_longitudinal_optical_phonon_meV": 70}, "masses_of_one_band_and_valley_in_HSE06": {"electron": {"density_of_states": 0.25, "harmonic_mean": 0.25}, "hole": {"density_of_states": 2.1, "harmonic_mean": 1.7}}}, "run_times": ["HSE06 relaxation and search for lower electronic states in our DFT code, 3 runs (167 atoms): 23 to 37 s each on one H100.", "HSE06 in our DFT code: both charges' relaxations, the points of both curves, and the searches for lower electronic states (167 atoms): 227 s on one H100.", "HSE06 relaxation of the perfect supercell, and band edges in the primitive cell, in our DFT code (168 atoms): 20 s on one H200.", "HSE06 electron–phonon couplings with the band edges in our DFT code (167 atoms): 175 s on one H100.", "DD-r²SCAN in our DFT code: both charges' relaxations, the points of both curves, and the searches for lower electronic states (167 atoms): 288 s on one H100.", "DD-r²SCAN relaxation of the perfect supercell, and band edges in the primitive cell, in our DFT code (168 atoms): 27 s on one H200.", "HISS in our DFT code: both charges' relaxations, the points of both curves, and the searches for lower electronic states (167 atoms): 295 s on one H100.", "HISS relaxation of the perfect supercell, and band edges in the primitive cell, in our DFT code (168 atoms): 41 s on one H200.", "r²SCAN in our DFT code: both charges' relaxations, the points of both curves, and the searches for lower electronic states (167 atoms): 885 s on 32 vCPUs (Intel Xeon 6975P-C).", "r²SCAN relaxation of the perfect supercell, and band edges in the primitive cell, in our DFT code (168 atoms): 18 s on 32 vCPUs (AMD EPYC)."]}